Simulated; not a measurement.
{"formula": "RbGdSe4", "space_group": "P4/nbm", "property": "refractive index and optical absorption", "method": {"name": "r²SCAN+rVV10 by independent particles, moved to HSE06's gap, without excitons, local fields, phonons or spin–orbit coupling", "program": "dft", "known_error": "We have no test on magnets, and in our tests on 54 other crystals with direct gaps over 1.2 eV, it missed the refractive index measured below the gap by 3% on average."}, "notes": ["The onsets share the error of HSE06's gap. In our tests on 150 semiconductors to which it gave 1 to 4 eV, HSE06 missed the measured gap by 0.3 eV on average, and was up to about 1 eV too narrow in ionic ones.", "The remaining notes are on the crystal's structure and ground state.", "r²SCAN+rVV10 can choose the wrong magnetic order, or give one to a crystal that really has none."], "caution": "The crystal's structure or ground state is in some doubt; see the notes after the results.", "values": {"refractive_index_at_long_wavelengths": 2.59, "electronic_permittivity": 6.73, "refractive_index_at_589_nm": 2.92, "refractive_index_at_589_nm_by_polarisation": {"across c": 3.17, "along c": 2.37}, "birefringence_at_long_wavelengths": 0.541, "birefringence_at_589_nm": 0.798, "abbe_number": null, "onset_of_direct_absorption_at_1_per_μm_eV": 2.25, "onset_above_band_gap_eV": 0.93, "onset_of_direct_absorption_at_10_per_μm_eV": 2.65, "direct_absorption_at_589_nm_per_μm": 0, "efficiency_of_an_ideal_solar_cell_0.5_μm_thick_by_direct_absorption_percent": 9.1}, "structure": {"origin_choice": 2, "cell": {"a": 6.286, "c": 8.52}, "sites": [["Rb", "2a", 0.25, 0.25, 0], ["Gd", "2b", 0.25, 0.25, 0.5], ["Se", "8m", 0.1151, 0.8849, 0.2972]], "relaxed_in": "r²SCAN+rVV10", "starting_structure": "a calculated one from the Open Quantum Materials Database"}, "ground_state": {"method": "r²SCAN+rVV10", "program": "dft", "energy_above_hull_meV_per_atom": 0, "magnetic_order": "antiferromagnetic"}, "notes_on_the_results": {"notes": ["Every transition is moved up by 0.46 eV, which makes the least direct gap 2.16 eV, as in HSE06. The band gap in HSE06 is 1.32 eV, and without phonons nothing is absorbed between the two.", "The transition across r²SCAN+rVV10's least direct gap, at Γ, is weak: its Kane energy 2|p|²/m is 0.10 eV, as a mean over polarisations (0.15 across c and 0.00 along c). That is summed over the 3 transitions within about 0.03 eV of the lowest. The first transition at that point whose mean Kane energy is 1 eV or more lies 2.28 eV higher.", "Some polarisation reaches 1 per μm at 2.22 eV, and at 2.53 eV all of them do, a spread of 0.31 eV. By axis, it is first reached at 2.22 eV across c and 2.53 eV along c.", "Up to 9 eV, the mean ε₂, smoothed by 0.1 eV, has peaks of 4.3 at 3.1 eV, 10 at 4.2 eV and 7.0 at 6.6 eV.", "The mean index rises by 0.4205 from 656 to 486 nm, for an Abbe number of 4.6, which doesn't count, since the crystal absorbs at or near those wavelengths.", "Sunlight (AM1.5G) offers 35.3 mA/cm² above the band gap of 1.32 eV, of which a film 500 nm thick on a mirror, with no reflection at its front, absorbs 10.0 by direct transitions. With only the radiative loss of a perfect absorber with that gap, a film's efficiency would be 9.1%. With so indirect a gap a real film also absorbs with a phonon's help, as silicon does, and could be far more efficient.", "In a magnet one shift for all transitions is crude, and those within an ion's own shell, which colour many such crystals, are missing. Local fields, which are strong in a molecule or a molecular ion, would lower the index most along its bonds, and can halve the birefringence. r²SCAN+rVV10 misplaces the f levels of Gd, so the transitions from or to them are unreliable.", "The remaining notes are on the crystal's structure and ground state.", "At its size, the gap in r²SCAN+rVV10 is typically 20 to 40% too narrow, by our tests, and can be under half the real one."]}, "run_times": {"this_property": ["HSE06 single point with band energies (12 atoms, 32 k-points, bands at 2 k-points, spin-polarised): 57 s on 16 vCPUs (Intel Xeon).", "PBEsol+U single point (12 atoms, 8 k-points, spin-polarised): 8 s on 4 vCPUs (Intel Xeon).", "HSE06 single point (12 atoms, 32 k-points, spin-polarised): 65 s on 16 vCPUs (Intel Xeon).", "r²SCAN+rVV10 single point with independent-particle optics (12 atoms, 108 k-points, 176 bands, k·p interpolation between the k-points, spin-polarised): 4.2 min on 4 vCPUs (Intel Xeon).", "r²SCAN+rVV10 single point with independent-particle optics (12 atoms, 108 k-points, 1 k-point for the optics, 47 empty bands, spin-polarised): 3.3 min on 4 vCPUs (Intel Xeon).", "Together these used 63 vCPU-minutes."]}}